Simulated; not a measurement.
{"step": "WCl5* + BH2* → WCl4* + BH2Cl*", "face": "W(110)", "about": "Part of a network of reactions for the thermal atomic layer deposition of W on itself. The slab was cut from the crystal at rev-vdW-DF2's lattice (a = 3.172 Å), and is 6.7 Å thick, with its lowest 50% of atoms held. In rev-vdW-DF2's tests of this slab with Cl, CO and an adatom, a finer k-mesh than the energies' moved an energy of adsorption by up to 0.04 eV (2.1%), a wider cell (where the site was the same) by 0.010 eV (0.5%), and more held layers by 0.02 eV (0.8%), where the percentages are of those energies' mean size.", "method": "Plane-wave PAW DFT in our DFT code. rev-vdW-DF2 made the structures and vibrations, from starts that learned potentials proposed, and r²SCAN+rVV10, optB88-vdW and RPBE are single points on those structures. optB88-vdW is close kin to rev-vdW-DF2, so their agreement shows little, and RPBE has no dispersion, so it binds large fragments too weakly. A star marks what is adsorbed. Each fragment is alone in its cell on a clean face, where a film that grows is crowded and rough. Energies are electronic, with no zero-point energy unless they say so. The slab is W64, with its lowest 32 atoms held, in a cell of 1.14 nm² by 25 Å, with a dipole correction. Its k-mesh is 3×3 for structures and 3×3 for energies, which are extrapolated from a Gaussian smearing of 0.2 eV. Each energy had a search for lower electronic states. rev-vdW-DF2's also tested for a magnet, and the other methods have spin only where it found one. Wavenumbers are with the slab held still, so by the reduced mass the stretch of a bond to one of its atoms is too low, by up to about half where that atom is much the lighter. Reactants and products are each at their lowest found, and apart, from runs that aren't among those timed here. For a metal complex that any cycle doses, a whole silane, H2, O2, O3 and N2O, that is only among the forms in which it lands from the gas. Atoms count as bonded within 1.22 times the sum of their covalent radii plus 0.1 Å, and hollows of different stacking aren't told apart.", "search": "The learned potential PET-MAD began 18 scans and 40 guesses with the bonds half made, and refined the lowest, which it also tried at 24 other places. Another learned potential climbed from 32 copies of the lowest tops. DFT tried 2 of the lowest paths, and a lower one may exist. Moves between sites and conformers are taken to be faster than the step. One calculator jumped between all these structures, which is the likely cause of any warning on its trajectory's energy.", "known_errors": ["Against 15 barriers of small molecules on Ru, Rh, Ir and NiAl, derived from measurements (three are those of functionals that match molecular beams, one of them RPBE), the mean absolute error was 0.41 eV (46% of the mean size) in rev-vdW-DF2, 0.50 (55%) in r²SCAN+rVV10, 0.35 (39%) in optB88-vdW and 0.16 (18%) in RPBE. On average rev-vdW-DF2 put the 7 from the gas 0.56 eV (77%) too low, the 5 splittings on the surface 0.29 eV (31%) too low and the 3 recombinations 0.28 eV (22%) too high. In rev-vdW-DF2, 29 differences between them of over 0.2 eV (0.87 on average) were 58% off, and 86% had the right sign. So rev-vdW-DF2 missed our pass mark (0.2 eV and 25%, with differences under 50% off and 85% right in sign). RPBE met it. Trends between faces are barely tested. No measured case had a halogen, a precursor or a large ligand, or was on Mo or a silicide.", "In all 26 whole reactions that were checked against tabulated enthalpies (of metal halides, carbonyls and RuO₄), all four methods put the way from the gaseous precursor to the film too far uphill, by a mean 1.6 to 1.9 eV a molecule (47% to 57% of the mean size). Their spread doesn't show this error, and how it's shared among the steps is unknown.", "A random 162 steps were searched again on PET-MAD alone, about three times as hard and from another seed. In rev-vdW-DF2 its top was over 0.1 eV lower (about 14% of a typical barrier) in 24, and that much higher in 11. Only 10 of the lower ones were converged saddles that lead to the products, and those were at most 0.5 eV lower.", "As a test of the program alone, VASP made r²SCAN+rVV10 single points on the same structures for 1099 steps of smaller fragments without spin. Its barriers differed from our DFT code's by a mean 0.004 eV (0.6% of their mean size), and by at most 0.03."], "outcome": "On the lowest proposed path DFT couldn't converge this step's saddle, so the barrier is only an estimate, which may be too high or too low. The top is no stationary point: DFT relaxed it with its reacting coordinates held where PET-MAD's path was highest, and with springs on any other bond within the adsorbate that was about to part. ", "reaction_energy_eV": {"rev-vdW-DF2": -0.05, "r²SCAN+rVV10": 0.03, "optB88-vdW": -0.05, "RPBE": -0.01, "range": "0.08 eV, of values near zero (0.08 eV without RPBE)", "signs": "too near zero to tell"}, "in_rev-vdW-DF2": {"apart": {"WCl5*": "W to 4 W; Cl to 1 W (×2); Cl to 2 W (×2)", "BH2*": "B to 4 W; H to 1 W (×2)", "WCl4*": "W to 4 W; Cl to 1 W (×3); Cl to 2 W", "BH2Cl*": "B to 3 W; H to 1 W (×2); Cl to 1 W"}, "at_the_top": {"bonds_to_the_slab_Å": {"W1–W(s)": [2.58, 2.89, 3.04, 3.06], "Cl2–W(s)": [2.48], "Cl3–W(s)": [2.47], "Cl5–W(s)": [2.48], "Cl6–W(s)": [2.57], "B7–W(s)": [2.33, 2.35, 2.36], "H8–W(s)": [2.02], "H9–W(s)": [1.98]}, "own_bonds_Å": {"W1–Cl2": 2.44, "W1–Cl3": 2.44, "W1–Cl4": 2.29, "W1–Cl5": 2.44, "Cl6–B7": 1.9, "B7–H8": 1.28, "B7–H9": 1.29}, "bader_charge_e": -1.84, "bader_charges_e": {"W1": 1.07, "Cl2": -0.55, "Cl3": -0.54, "Cl4": -0.49, "Cl5": -0.55, "Cl6": -0.59, "B7": 0.85, "H8": -0.52, "H9": -0.52}, "work_function_eV": {"clean": 5.02, "with_it": 4.99}, "d_band_centre_of_the_bonded_atoms_when_clean_eV": 0.0, "largest_move_of_a_slab_atom_Å": 0.14, "wavenumbers_cm-1": "45 58 60 77 118 119 131 138 140 144 197 211 213 219 262 274 280 358 388 466 532 641 806 1039 1214 1893 1981", "structure_Å": "W1 0.00 0.00 2.22; Cl2 -1.85 1.54 2.60; Cl3 1.38 1.99 2.48; Cl4 -0.94 -1.35 3.81; Cl5 2.09 -1.21 2.60; Cl6 -2.71 -3.79 2.60; B7 -3.98 -2.73 1.67; H8 -3.83 -1.51 2.00; H9 -5.14 -3.22 1.96; W(s) -1.66 1.49 0.12; W(s) -0.78 -1.10 0.02; W(s) 1.10 1.57 0.06; W(s) 1.94 -1.05 0.13; W(s) -2.58 -3.70 0.04; W(s) -5.38 -3.64 0.04; W(s) -3.55 -1.09 0.04"}}, "run_times": ["a search for a fragment's poses with the learned potential PET-MAD (70 atoms): 899 s on 16 vCPUs (AMD EPYC).", "a search for a step's saddles with the learned potential PET-MAD (73 atoms): 1,297 s on 16 vCPUs (AMD EPYC).", "rev-vdW-DF2 search for a saddle and its ends in our DFT code, with the learned potential PET-MAD choosing the steps, 2 runs (73 atoms): 2,167 to 3,067 s each on 16 vCPUs (Intel Xeon).", "rev-vdW-DF2 relaxation of a slab in our DFT code (64 atoms): 78 s on 16 vCPUs (Intel Xeon).", "rev-vdW-DF2 single point on a slab in our DFT code, with a search for lower electronic states, 3 runs (64 to 73 atoms): 122 to 983 s each on 16 vCPUs (AMD EPYC, Intel Xeon).", "r²SCAN+rVV10 single point on a slab in our DFT code, with a search for lower electronic states, 2 runs (64 to 73 atoms): 151 to 358 s each on 16 vCPUs (AMD EPYC, Intel Xeon).", "optB88-vdW single point on a slab in our DFT code, with a search for lower electronic states, 2 runs (64 to 73 atoms): 45 to 66 s each on 16 vCPUs (AMD EPYC).", "RPBE single point on a slab in our DFT code, with a search for lower electronic states, 2 runs (64 to 73 atoms): 29 to 54 s each on 16 vCPUs (AMD EPYC, Intel Xeon).", "searches for saddles and their ends with a learned potential, and not DFT (73 atoms): 19 s on one shared H100.", "rev-vdW-DF2 force constants of an adsorbate by finite differences in our DFT code, 2 runs (73 atoms): 1,020 to 1,060 s each on 16 vCPUs (AMD EPYC, Intel Xeon)."]}